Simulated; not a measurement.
{"step": "SiCl2OH* → SiClOH* + Cl*", "face": "Mo₃Si(110)", "about": "Part of a network of reactions for the thermal atomic layer deposition of Mo3Si on itself. The slab was cut from the crystal at rev-vdW-DF2's lattice (a = 4.891 Å), and is 6.7 Å thick, with its lowest 44% of atoms held and Si outermost. In rev-vdW-DF2 it had the lowest surface energy of 15 endings of 5 low-index faces that aren't polar, each in its smallest cell, at chemical potentials midway between those of the film's equilibria with its two neighbouring solids. In rev-vdW-DF2's tests of this slab with Cl, CO and an adatom, a finer k-mesh than the energies' moved an energy of adsorption by up to 0.008 eV (0.5%), a wider cell (where the site was the same) by 0.005 eV (0.3%), and more held layers by 0.05 eV (3.1%), where the percentages are of those energies' mean size.", "method": "Plane-wave PAW DFT in our DFT code. rev-vdW-DF2 made the structures and vibrations, from starts that learned potentials proposed, and r²SCAN+rVV10, optB88-vdW and RPBE are single points on those structures. optB88-vdW is close kin to rev-vdW-DF2, so their agreement shows little, and RPBE has no dispersion, so it binds large fragments too weakly. A star marks what is adsorbed. Each fragment is alone in its cell on a clean face, where a film that grows is crowded and rough. Energies are electronic, with no zero-point energy unless they say so. The slab is Mo48Si24, with its lowest 32 atoms held, in a cell of 1.35 nm² by 25 Å, with a dipole correction. Its k-mesh is 2×2 shifted for structures and 3×3 shifted for energies, which are extrapolated from a Gaussian smearing of 0.2 eV. Each energy had a search for lower electronic states. rev-vdW-DF2's also tested for a magnet, and the other methods have spin only where it found one. Wavenumbers are with the slab held still, so by the reduced mass the stretch of a bond to one of its atoms is too low, by up to about half where that atom is much the lighter. Reactants and products are each at their lowest found, and apart, from runs that aren't among those timed here. Atoms count as bonded within 1.22 times the sum of their covalent radii plus 0.1 Å, and hollows of different stacking aren't told apart.", "search": "The learned potential PET-MAD began 18 scans and 40 guesses with the bonds half made, and refined the lowest, which it also tried at 24 other places. Another learned potential climbed from 32 copies of the lowest tops. DFT tried 4 of the lowest paths, and a lower one may exist. Moves between sites and conformers are taken to be faster than the step. One calculator jumped between all these structures, which is the likely cause of any warning on its trajectory's energy.", "known_errors": ["Against 15 barriers of small molecules on Ru, Rh, Ir and NiAl, derived from measurements (three are those of functionals that match molecular beams, one of them RPBE), the mean absolute error was 0.41 eV (46% of the mean size) in rev-vdW-DF2, 0.50 (55%) in r²SCAN+rVV10, 0.35 (39%) in optB88-vdW and 0.16 (18%) in RPBE. On average rev-vdW-DF2 put the 7 from the gas 0.56 eV (77%) too low, the 5 splittings on the surface 0.29 eV (31%) too low and the 3 recombinations 0.28 eV (22%) too high. In rev-vdW-DF2, 29 differences between them of over 0.2 eV (0.87 on average) were 58% off, and 86% had the right sign. So rev-vdW-DF2 missed our pass mark (0.2 eV and 25%, with differences under 50% off and 85% right in sign). RPBE met it. Trends between faces are barely tested. No measured case had a halogen, a precursor or a large ligand, or was on Mo or a silicide.", "A random 162 steps were searched again on PET-MAD alone, about three times as hard and from another seed. In rev-vdW-DF2 its top was over 0.1 eV lower (about 14% of a typical barrier) in 24, and that much higher in 11. Only 10 of the lower ones were converged saddles that lead to the products, and those were at most 0.5 eV lower.", "As a test of the program alone, VASP made r²SCAN+rVV10 single points on the same structures for 1099 steps of smaller fragments without spin. Its barriers differed from our DFT code's by a mean 0.004 eV (0.6% of their mean size), and by at most 0.03."], "outcome": "The top is a saddle that was converged on DFT's forces, with a negative curvature along its mode. DFT relaxations from its two sides gave the structures before and after it. Those could stop at 0.05 eV/Å, so either may be a shelf and no true minimum.", "top_above_the_reactants_eV": {"rev-vdW-DF2": 0.29, "r²SCAN+rVV10": 0.26, "optB88-vdW": 0.33, "RPBE": 0.33, "range": "0.07 eV, 23% of their mean size (0.07 eV without RPBE)"}, "reaction_energy_eV": {"rev-vdW-DF2": 0.15, "r²SCAN+rVV10": 0.12, "optB88-vdW": 0.21, "RPBE": 0.23, "range": "0.11 eV, 62% of their mean size (0.09 eV without RPBE)", "signs": "agree"}, "rates": {"about": "By transition-state theory, at kT/h over the highest in free energy of the top and the two sides, with no tunnelling, diffusion or count of equivalent paths. Where two fragments meet, a constant is per site, and is to be multiplied by both coverages. The adsorbate's atoms vibrate harmonically on a rigid slab, with imaginary modes and those under 50 cm⁻¹ raised to that, which understates the entropy of what is loosely bound.", "°C": [200, 300, 400], "forward": {"rev-vdW-DF2_zero_point_change_to_the_top_eV": 0.0, "rev-vdW-DF2_prefactor_over_the_top_at_300_°C_per_s": "1.7e+12", "log10_rate_constant_per_s": {"rev-vdW-DF2": [9.2, 9.7, 10.1], "r²SCAN+rVV10": [9.4, 9.9, 10.3], "optB88-vdW": [8.7, 9.3, 9.7], "RPBE": [8.7, 9.3, 9.8], "range": [0.7, 0.6, 0.6], "range_without_RPBE": [0.7, 0.6, 0.6]}}, "backward": {"rev-vdW-DF2_zero_point_change_to_the_top_eV": 0.0, "rev-vdW-DF2_prefactor_over_the_top_at_300_°C_per_s": "3.1e+12", "log10_rate_constant_per_s": {"rev-vdW-DF2": [11.1, 11.4, 11.5], "r²SCAN+rVV10": [11.0, 11.3, 11.5], "optB88-vdW": [11.2, 11.4, 11.6], "RPBE": [11.5, 11.7, 11.8], "range": [0.5, 0.4, 0.3], "range_without_RPBE": [0.2, 0.1, 0.1]}}}, "in_rev-vdW-DF2": {"apart": {"SiCl2OH*": "Si to 1 Mo; Cl to 1 Mo", "Cl*": "Cl to 1 Mo and 1 Si", "SiClOH*": "O to 1 Mo; Si to 2 Mo and 1 Si"}, "along_the_path": {"before": {"eV_against_the_top_on_the_structures_mesh": -0.24, "parting_Si3–Cl5_Å": 2.13, "bonded": "O to 1 Mo; Si to 2 Mo and 1 Si"}, "top": {"eV_against_the_top_on_the_structures_mesh": 0.0, "parting_Si3–Cl5_Å": 2.63, "bonded": "O to 1 Mo; Si to 2 Mo and 2 Si; Cl to 1 Si"}, "after": {"eV_against_the_top_on_the_structures_mesh": -0.3, "parting_Si3–Cl5_Å": 3.76, "bonded": "O to 1 Mo; Si to 2 Mo and 1 Si; Cl to 1 Mo and 1 Si"}}, "at_the_top": {"bonds_to_the_slab_Å": {"O1–Mo(s)": [2.3], "Si3–Mo(s)": [2.43, 3.01], "Si3–Si(s)": [2.68, 2.84], "Cl5–Si(s)": [2.32]}, "own_bonds_Å": {"O1–H2": 0.98, "O1–Si3": 1.74, "Si3–Cl4": 2.07, "Si3–Cl5": 2.63}, "bader_charge_e": -0.69, "bader_charges_e": {"O1": -1.36, "H2": 0.58, "Si3": 1.5, "Cl4": -0.73, "Cl5": -0.68}, "work_function_eV": {"clean": 4.7, "with_it": 4.91}, "d_band_centre_of_the_bonded_atoms_when_clean_eV": -0.28, "largest_move_of_a_slab_atom_Å": 0.14, "wavenumbers_cm-1": "110i 50 73 85 128 149 215 236 253 340 528 540 681 888 3567", "structure_Å": "O1 0.00 0.00 1.77; H2 0.82 -0.16 2.27; Si3 -0.52 1.65 1.69; Cl4 -1.40 1.97 3.54; Cl5 1.97 2.18 2.36; Mo(s) 0.17 -0.28 -0.51; Mo(s) -0.64 2.73 -0.48; Si(s) -2.28 0.60 -0.03; Si(s) 1.78 1.97 0.06"}}, "run_times": ["a search for a fragment's poses with the learned potential PET-MAD (77 atoms): 439 s on 16 vCPUs (AMD EPYC).", "a search for a step's saddles with the learned potential PET-MAD (77 atoms): 749 s on 16 vCPUs (AMD EPYC).", "rev-vdW-DF2 search for a saddle and its ends in our DFT code, with the learned potential PET-MAD choosing the steps, 2 runs (77 atoms): 486 to 812 s each on 16 vCPUs (AMD EPYC).", "rev-vdW-DF2 relaxation of a slab in our DFT code (72 atoms): 31 s on 16 vCPUs (AMD EPYC).", "rev-vdW-DF2 single point on a slab in our DFT code, with a search for lower electronic states, 3 runs (72 to 77 atoms): 15 to 386 s each on 16 vCPUs (AMD EPYC).", "r²SCAN+rVV10 single point on a slab in our DFT code, with a search for lower electronic states, 2 runs (72 to 77 atoms): 108 to 201 s each on 16 vCPUs (AMD EPYC).", "optB88-vdW single point on a slab in our DFT code, with a search for lower electronic states, 2 runs (72 to 77 atoms): 43 to 71 s each on 16 vCPUs (AMD EPYC).", "RPBE single point on a slab in our DFT code, with a search for lower electronic states, 2 runs (72 to 77 atoms): 35 to 53 s each on 16 vCPUs (AMD EPYC).", "searches for saddles and their ends with a learned potential, and not DFT (77 atoms): 36 s on one shared H100.", "rev-vdW-DF2 force constants of an adsorbate by finite differences in our DFT code (77 atoms): 677 s on 16 vCPUs (AMD EPYC)."]}